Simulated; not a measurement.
{"molecule": "WCl2Br2", "what": "How dibromodichlorotungsten ionises, takes up an electron and breaks into ions, in the gas", "formula": "Br2Cl2W", "about": "Each species is calculated as one molecule in vacuum, in its lowest form found. Molecules are chosen to fill series, and some have never been made.", "series": ["The ions of MCl2Br2, in the gas", "The ions of WCl2X2, in the gas", "The ions of WClₙBr2, in the gas", "The ions of WCl₄₋ₙBrₙ, in the gas", "The ions of WCl2Brₙ, in the gas", "Ions by the loss of Cl from MCl2Br2, in the gas", "Ions by the loss of Cl from WCl2X2, in the gas", "Ions by the loss of Cl from WClₙBr2, in the gas", "Ions by the loss of Cl from WCl₄₋ₙBrₙ, in the gas", "Ions by the loss of Cl from WCl2Brₙ, in the gas", "Ions by the loss of Br from MCl2Br2, in the gas", "Ions by the loss of X from WCl2X2, in the gas", "Ions by the loss of Br from WClₙBr2, in the gas", "Ions by the loss of Br from WCl₄₋ₙBrₙ, in the gas", "Ions by the loss of Br from WCl2Brₙ, in the gas"], "method": {"program": "PySCF 2.15.1, with density fitting. Our own code converges most of its orbitals, by direct minimisation, moves the atoms, and does some of its sums in a faster order.", "structures": "Relaxed in ωB97X-D3(BJ) and def2-TZVP (def2-SVP on C and H past 12 atoms), with core potentials beyond Kr, and with diffuse s and p functions for an anion. Differences of its forces gave the harmonic vibrations. Hirshfeld's charges and spins rest on spherical, spin-restricted Hartree–Fock atoms in their ground configurations, with fractional fillings.", "search": "A neutral's shapes, conformers and spins were searched with the learned potential OrbMol-v2, and then with DFT. Each ion was relaxed in its likely spins, first in def2-SVP, from the neutral's structure, from forms that the potential proposed and, with up to 8 atoms, from stretched and bent ones. It's the lowest form that any start reached, even if its bonds changed. Other isomers weren't searched for, and may lie lower.", "energies": "Differences of single points on those structures, with all electrons and scalar relativity (X2C), in x2c-TZVPPall with diffuse s, p and d functions (on H, x2c-TZVPall with a diffuse s). Each electronic state is the lowest found in ωB97X-D3(BJ), and the other methods start from it. Open shells are unrestricted, and so is a singlet where that was found to lower it. The main method is ωB97M-V, whose VV10 term is added after convergence, and B2GP-PLYP is a double hybrid. Each species has the spin that is lowest in ωB97M-V, unless all three other functionals put another lower. PBE0, and r²SCAN more so, tend to spread a hole or an extra electron too widely, which makes such ions too stable. An anion counts only if it holds its electron, in ωB97M-V and at its own structure, since the energy of one that doesn't depends on the basis.", "CCSD(T)": "On BHandHLYP's determinant of the same state, in x2c-QZVPPall with diffuse s to f functions (on H, x2c-TZVPPall with diffuse s and p). The empty orbitals are cut to the natural ones with fillings over about 10⁻⁴, and MP2 adds the rest. The valence is correlated, with the outer core of groups 1 to 12 and the filled d shell of groups 13 and 14. It isn't extrapolated to a complete basis.", "shared_terms": "Every method's value includes the same spin–orbit shift, from two-component X2C with Boettger's screening, in a split-valence basis, with 30% exact and 70% non-collinear Slater exchange, whose spin part is scaled where a transition metal's spin would otherwise change. In tests that scaling itself lowered a state by up to 0.14 eV (2% of an ionisation energy), and which states had it isn't recorded. The shift can also miss much of a degenerate level's lowering, which matters most in small radicals of heavy metals. Adiabatic values and thresholds are for 0 K, with the same unscaled zero-point energies. Vertical ones have none. An affinity is positive where the anion lies below the neutral."}, "checks_against_measurements": ["On 24 measured vertical ionisation energies of transition metals' compounds (d⁰ and d¹⁰ halides and oxides, metallocenes and two carbonyls), ωB97M-V is off by a mean of 0.22 eV (2.3%), which passes the limit of 5% that was set beforehand, as do its trends. It had no case like this one, so this counts as unchecked.", "On 23 measured adiabatic ionisation energies of transition metals' compounds (small oxides, carbonyls, Cp compounds and three monofluorides), ωB97M-V is off by a mean of 0.22 eV (2.9%), which passes the limit of 5% that was set beforehand, as do its trends. It had no case like this one, so this counts as unchecked.", "On 36 measured adiabatic electron affinities of transition metals' compounds (mostly oxides and carbonyls, with only two halides), ωB97M-V is off by a mean of 0.20 eV (9.8%), which passes the limit of 12% that was set beforehand, as do its trends. It had no case like this one, so this counts as unchecked.", "On 14 measured vertical detachment energies (two thirds of them of metal halides' closed-shell anions), ωB97M-V is off by a mean of 0.13 eV (2.7%), but that is too few to judge. It gave no value for 1 more. Its mean signed error is -2.0%, and its largest is 0.22 eV. Its differences between related molecules are 17% off, and 5 of the 5 that are clearly not zero have the right sign. The other methods' mean errors are PBE0-D3(BJ) 11.1% on 14, r²SCAN-D4 15.0% on 14, B2GP-PLYP-D3(BJ) 5.4% on 14, CCSD(T) 1.2% on 14.", "On 16 measured thresholds of dissociative ionisation (of halomethanes, three hydrides and three carbonyls), ωB97M-V is off by a mean of 0.25 eV (2.1%), which passes the limit of 3% that was set beforehand, as do its trends. It had no case like this one, so this counts as unchecked.", "Vertical affinities and the other thresholds have no check of their own."], "check_of_the_search": "120 of these molecules, of up to 25 atoms, were drawn at random and calculated again from other starts, with twice the search. Of 63 main-group ones, 59 kept their ionisation energies and adiabatic affinity within 0.05 eV (about 0.5% of an ionisation energy), and in 1 a value changed by over 0.2 eV or only one search found the ion. Of 57 with a transition metal, 54 kept their ionisation energies and adiabatic affinity within 0.05 eV (about 0.5% of an ionisation energy), and in none a value changed by over 0.2 eV or only one search found the ion.", "check_in_a_second_code": "Psi4 1.11 repeated ωB97M-V's single points for 56 small molecules drawn at random, from its own first guess and with no search for the electronic state. Of 99 adiabatic ionisation energies and affinities, 88 agree within 0.02 eV (about 0.2% of an ionisation energy, or 1% of an affinity), and 9 differ by over 0.1 eV. In 8 of those Psi4's total energies are the higher, as they would be if it stopped in a higher state. The median difference is 0.3 meV. ", "doubts": ["Some of these results are doubtful; see the notes after them."], "ionisation": {"vertical_ionisation_energy": {"eV": {"ωB97M-V": 8.33, "PBE0-D3(BJ)": 8.14, "r²SCAN-D4": 7.97, "B2GP-PLYP-D3(BJ)": 7.92, "CCSD(T)": 8.08}, "agreement": "They agree on its sign, and span 0.41 eV (5% of ωB97M-V's).", "of_which_eV": {"spin–orbit": -0.01}}, "adiabatic_ionisation_energy": {"eV": {"ωB97M-V": 8.11, "PBE0-D3(BJ)": 7.92, "r²SCAN-D4": 7.79, "B2GP-PLYP-D3(BJ)": 7.77, "CCSD(T)": 7.95}, "agreement": "They agree on its sign, and span 0.34 eV (4% of ωB97M-V's).", "of_which_eV": {"zero-point": 0.02, "spin–orbit": -0.01}}, "the_ion's_relaxation_from_the_neutral's_structure_in_ωB97M-V_eV": -0.23, "the_orbital_that_is_emptied_in_ωB97M-V": {"percent_on": {"W 5d": 62, "Br 4p": 19, "Cl 3p": 16}, "rms_radius_Å": 1.8, "without_that_electron_it_is_a": "doublet"}}, "attachment": {"vertical_electron_affinity": {"eV": {"ωB97M-V": 1.79, "PBE0-D3(BJ)": 1.67, "r²SCAN-D4": 1.5, "B2GP-PLYP-D3(BJ)": 1.56, "CCSD(T)": 1.68}, "agreement": "They agree on its sign, and span 0.29 eV (16% of ωB97M-V's).", "of_which_eV": {"spin–orbit": 0.11}}, "adiabatic_electron_affinity": {"eV": {"ωB97M-V": 2.39, "PBE0-D3(BJ)": 2.2, "r²SCAN-D4": 2.03, "B2GP-PLYP-D3(BJ)": 2.14, "CCSD(T)": 2.33}, "agreement": "They agree on its sign, and span 0.36 eV (15% of ωB97M-V's).", "of_which_eV": {"zero-point": 0.02, "spin–orbit": -0.01}}, "anion's_vertical_detachment_energy": {"eV": {"ωB97M-V": 2.95, "PBE0-D3(BJ)": 2.78, "r²SCAN-D4": 2.58, "B2GP-PLYP-D3(BJ)": 2.7, "CCSD(T)": 2.84}, "agreement": "They agree on its sign, and span 0.37 eV (13% of ωB97M-V's).", "of_which_eV": {"spin–orbit": -0.02}}, "the_ion's_relaxation_from_the_neutral's_structure_in_ωB97M-V_eV": -0.7, "the_extra_electron's_orbital_in_the_relaxed_anion_in_ωB97M-V": {"percent_on": {"W 5d": 70, "Br 4p": 13, "Cl 3p": 12}, "rms_radius_Å": 1.8, "without_that_electron_it_is_a": "triplet"}}, "breaking": {"a_threshold_is": "The least energy that an electron has to bring, for two parts at rest in their lowest forms. An ion can appear later than that, since no barrier or rate of breaking is calculated, and attachment happens only at the molecule's resonances, which aren't calculated either. A negative threshold means that the step gives out energy. To break a bond into neutrals or an ion pair, an electron usually has to excite the molecule first, which can take several eV more than the energy given. Only the breaks that are listed were calculated, and another, such as one within a ligand or the loss of H2 or HX, may need less.", "breaks": [{"parts": [{"species": "WClBr2", "name": "dibromochlorotungsten", "spins": {"WClBr2": "quartet", "WClBr2⁺": "triplet", "WClBr2⁻": "quintet"}, "in_ωB97M-V_eV": {"adiabatic ionisation energy": 8.15, "adiabatic electron affinity": 2.04}}, {"species": "Cl", "name": "chlorine atom", "spins": {"Cl": "doublet", "Cl⁺": "triplet", "Cl⁻": "singlet"}, "in_ωB97M-V_eV": {"adiabatic ionisation energy": 12.99, "adiabatic electron affinity": 3.59}}], "thresholds": [{"bond dissociation energy at 0 K": "WCl2Br2 → WClBr2 + Cl", "eV": {"ωB97M-V": 3.83, "PBE0-D3(BJ)": 3.89, "r²SCAN-D4": 4.06, "B2GP-PLYP-D3(BJ)": 3.98, "CCSD(T)": 3.78}, "agreement": "They agree on its sign, and span 0.28 eV (7% of ωB97M-V's).", "of_which_eV": {"zero-point": -0.04, "spin–orbit": -0.01}}, {"dissociative ionisation": "e⁻ + WCl2Br2 → WClBr2⁺ + Cl + 2 e⁻", "eV": {"ωB97M-V": 11.98, "PBE0-D3(BJ)": 11.92, "r²SCAN-D4": 11.93, "B2GP-PLYP-D3(BJ)": 11.89, "CCSD(T)": 11.84}, "agreement": "They agree on its sign, and span 0.14 eV (1% of ωB97M-V's).", "of_which_eV": {"zero-point": -0.03, "spin–orbit": -0.12}, "dissociation_energy_of_WCl2Br2⁺_into_these_in_ωB97M-V_eV": 3.88}, {"dissociative ionisation": "e⁻ + WCl2Br2 → WClBr2 + Cl⁺ + 2 e⁻", "eV": {"ωB97M-V": 16.82, "PBE0-D3(BJ)": 16.86, "r²SCAN-D4": 17.09, "B2GP-PLYP-D3(BJ)": 16.86, "CCSD(T)": 16.68}, "agreement": "They agree on its sign, and span 0.41 eV (2% of ωB97M-V's).", "of_which_eV": {"zero-point": -0.04, "spin–orbit": 0.02}, "dissociation_energy_of_WCl2Br2⁺_into_these_in_ωB97M-V_eV": 8.71}, {"dissociative attachment": "e⁻ + WCl2Br2 → WClBr2⁻ + Cl", "eV": {"ωB97M-V": 1.79, "PBE0-D3(BJ)": 1.93, "r²SCAN-D4": 2.17, "B2GP-PLYP-D3(BJ)": 2.08, "CCSD(T)": 1.75}, "agreement": "They agree on its sign, and span 0.42 eV (23% of ωB97M-V's).", "of_which_eV": {"zero-point": -0.05, "spin–orbit": 0.01}, "dissociation_energy_of_WCl2Br2⁻_into_these_in_ωB97M-V_eV": 4.18}, {"dissociative attachment": "e⁻ + WCl2Br2 → WClBr2 + Cl⁻", "eV": {"ωB97M-V": 0.24, "PBE0-D3(BJ)": 0.37, "r²SCAN-D4": 0.49, "B2GP-PLYP-D3(BJ)": 0.47, "CCSD(T)": 0.25}, "agreement": "They agree on its sign, and span 0.25 eV (104% of ωB97M-V's).", "of_which_eV": {"zero-point": -0.04, "spin–orbit": 0.03}, "dissociation_energy_of_WCl2Br2⁻_into_these_in_ωB97M-V_eV": 2.63}, {"ion pair": "e⁻ + WCl2Br2 → WClBr2⁺ + Cl⁻ + e⁻", "eV": {"ωB97M-V": 8.4, "PBE0-D3(BJ)": 8.4, "r²SCAN-D4": 8.36, "B2GP-PLYP-D3(BJ)": 8.38, "CCSD(T)": 8.32}, "agreement": "They agree on its sign, and span 0.08 eV (1% of ωB97M-V's).", "of_which_eV": {"zero-point": -0.03, "spin–orbit": -0.08}}]}, {"parts": [{"species": "WCl2Br", "name": "bromodichlorotungsten", "spins": {"WCl2Br": "quartet", "WCl2Br⁺": "triplet", "WCl2Br⁻": "quintet"}, "in_ωB97M-V_eV": {"adiabatic ionisation energy": 8.22, "adiabatic electron affinity": 1.94}}, {"species": "Br", "name": "bromine atom", "spins": {"Br": "doublet", "Br⁺": "triplet", "Br⁻": "singlet"}, "in_ωB97M-V_eV": {"adiabatic ionisation energy": 11.71, "adiabatic electron affinity": 3.23}}], "thresholds": [{"bond dissociation energy at 0 K": "WCl2Br2 → WCl2Br + Br", "eV": {"ωB97M-V": 3.12, "PBE0-D3(BJ)": 3.27, "r²SCAN-D4": 3.45, "B2GP-PLYP-D3(BJ)": 3.4, "CCSD(T)": 3.15}, "agreement": "They agree on its sign, and span 0.33 eV (11% of ωB97M-V's).", "of_which_eV": {"zero-point": -0.03, "spin–orbit": -0.11}}, {"dissociative ionisation": "e⁻ + WCl2Br2 → WCl2Br⁺ + Br + 2 e⁻", "eV": {"ωB97M-V": 11.34, "PBE0-D3(BJ)": 11.4, "r²SCAN-D4": 11.42, "B2GP-PLYP-D3(BJ)": 11.42, "CCSD(T)": 11.3}, "agreement": "They agree on its sign, and span 0.12 eV (1% of ωB97M-V's).", "of_which_eV": {"zero-point": -0.02, "spin–orbit": -0.21}, "dissociation_energy_of_WCl2Br2⁺_into_these_in_ωB97M-V_eV": 3.23}, {"dissociative ionisation": "e⁻ + WCl2Br2 → WCl2Br + Br⁺ + 2 e⁻", "eV": {"ωB97M-V": 14.83, "PBE0-D3(BJ)": 15.02, "r²SCAN-D4": 15.26, "B2GP-PLYP-D3(BJ)": 15.07, "CCSD(T)": 14.83}, "agreement": "They agree on its sign, and span 0.43 eV (3% of ωB97M-V's).", "of_which_eV": {"zero-point": -0.03, "spin–orbit": -0.16}, "dissociation_energy_of_WCl2Br2⁺_into_these_in_ωB97M-V_eV": 6.72}, {"dissociative attachment": "e⁻ + WCl2Br2 → WCl2Br⁻ + Br", "eV": {"ωB97M-V": 1.17, "PBE0-D3(BJ)": 1.4, "r²SCAN-D4": 1.64, "B2GP-PLYP-D3(BJ)": 1.58, "CCSD(T)": 1.21}, "agreement": "They agree on its sign, and span 0.47 eV (40% of ωB97M-V's).", "of_which_eV": {"zero-point": -0.04, "spin–orbit": -0.1}, "dissociation_energy_of_WCl2Br2⁻_into_these_in_ωB97M-V_eV": 3.56}, {"dissociative attachment": "e⁻ + WCl2Br2 → WCl2Br + Br⁻", "eV": {"ωB97M-V": -0.11, "PBE0-D3(BJ)": 0.01, "r²SCAN-D4": 0.13, "B2GP-PLYP-D3(BJ)": 0.17, "CCSD(T)": -0.11}, "agreement": "They disagree on its sign, and span 0.28 eV (255% of ωB97M-V's).", "of_which_eV": {"zero-point": -0.03, "spin–orbit": 0.05}, "dissociation_energy_of_WCl2Br2⁻_into_these_in_ωB97M-V_eV": 2.27}, {"ion pair": "e⁻ + WCl2Br2 → WCl2Br⁺ + Br⁻ + e⁻", "eV": {"ωB97M-V": 8.1, "PBE0-D3(BJ)": 8.13, "r²SCAN-D4": 8.09, "B2GP-PLYP-D3(BJ)": 8.18, "CCSD(T)": 8.04}, "agreement": "They agree on its sign, and span 0.14 eV (2% of ωB97M-V's).", "of_which_eV": {"zero-point": -0.02, "spin–orbit": -0.06}}]}], "notes": ["In ωB97M-V the lowest dissociative ionisation here is e⁻ + WCl2Br2 → WCl2Br⁺ + Br + 2 e⁻, at 11.34 eV. It's the lowest in the other methods too.", "In ωB97M-V the lowest dissociative attachment here is e⁻ + WCl2Br2 → WCl2Br + Br⁻, at -0.11 eV. It's the lowest in the other methods too."]}, "structures": [{"species": "WCl2Br2", "spin": "triplet", "⟨S²⟩_in_ωB97M-V": 2.01, "spins_relaxed": ["singlet", "triplet"], "electronic_energies_of_other_low_spins_over_this_one_eV": {"singlet": {"ωB97M-V": 0.31, "PBE0-D3(BJ)": 0.33, "r²SCAN-D4": 0.37, "B2GP-PLYP-D3(BJ)": 0.32, "note": "This is a mixture of spins (⟨S²⟩ is 1.00 in ωB97M-V), so the pure singlet's gap may differ much. It's probably about twice as large."}}, "starts_relaxed": {"by the learned potential": 22, "by DFT": 10}, "in_ωB97X-D3(BJ)": {"parts": [{"part": "W", "count": 1, "Hirshfeld_charge_e": 0.42, "Hirshfeld_spin": 1.49}, {"part": "Cl", "count": 2, "distances_Å": {"W–Cl": 2.241}, "Hirshfeld_charge_e": -0.12, "Hirshfeld_spin": 0.12}, {"part": "Br", "count": 2, "distances_Å": {"W–Br": 2.381}, "Hirshfeld_charge_e": -0.09, "Hirshfeld_spin": 0.13}], "angles_degrees": {"Br–W–Br": [108], "Br–W–Cl": [109, 110], "Cl–W–Cl": [111]}, "zero_point_energy_eV": 0.111, "harmonic_wavenumbers_cm⁻¹": "57 70 74 80 90 282 300 420 423", "atoms_Å": "W 0.000 0.000 0.000; Cl 0.462 -2.037 -0.812; Cl -2.191 0.220 0.416; Br 0.681 1.656 -1.570; Br 1.231 0.357 2.007"}}, {"species": "WCl2Br2⁺", "spin": "doublet", "⟨S²⟩_in_ωB97M-V": 0.76, "spins_relaxed": ["doublet", "quartet"], "starts_relaxed": {"by the learned potential": 26, "by DFT": 10}, "in_ωB97X-D3(BJ)": {"parts": [{"part": "W", "count": 1, "Hirshfeld_charge_e": 0.57, "Hirshfeld_spin": 0.71}, {"part": "Cl", "count": 2, "distances_Å": {"W–Cl": 2.178}, "Hirshfeld_charge_e": 0.07, "Hirshfeld_spin": 0.06}, {"part": "Br", "count": 2, "distances_Å": {"W–Br": 2.313}, "Hirshfeld_charge_e": 0.14, "Hirshfeld_spin": 0.08}], "angles_degrees": {"Br–W–Br": [111], "Br–W–Cl": [107], "Cl–W–Cl": [117]}, "zero_point_energy_eV": 0.129, "harmonic_wavenumbers_cm⁻¹": "62 86 102 103 113 316 348 468 488", "atoms_Å": "W 0.000 0.000 0.000; Cl 0.557 -1.948 -0.799; Cl -2.107 0.335 0.434; Br 0.633 1.586 -1.561; Br 1.156 0.281 1.984"}}, {"species": "WCl2Br2⁻", "spin": "quartet", "⟨S²⟩_in_ωB97M-V": 3.76, "spins_relaxed": ["doublet", "quartet"], "electronic_energies_of_other_low_spins_over_this_one_eV": {"doublet": {"ωB97M-V": 0.31, "PBE0-D3(BJ)": 0.36, "r²SCAN-D4": 0.27, "B2GP-PLYP-D3(BJ)": 0.32, "note": "This is a mixture of spins (⟨S²⟩ is 1.26 in ωB97M-V), so the pure doublet's gap may differ much."}}, "starts_relaxed": {"by the learned potential": 44, "by DFT": 20}, "in_ωB97X-D3(BJ)": {"parts": [{"part": "W", "count": 1, "Hirshfeld_charge_e": 0.22, "Hirshfeld_spin": 2.44}, {"part": "Cl", "count": 2, "distances_Å": {"W–Cl": 2.338}, "Hirshfeld_charge_e": -0.3, "Hirshfeld_spin": 0.14}, {"part": "Br", "count": 2, "distances_Å": {"W–Br": 2.48}, "Hirshfeld_charge_e": -0.31, "Hirshfeld_spin": 0.14}], "angles_degrees": {"Br–W–Br": [92], "Br–W–Cl": [119], "Cl–W–Cl": [91]}, "zero_point_energy_eV": 0.093, "harmonic_wavenumbers_cm⁻¹": "24 48 52 83 132 234 240 328 353", "atoms_Å": "W 0.000 0.000 0.000; Cl 0.080 -2.174 -0.856; Cl -2.319 -0.162 0.255; Br 0.949 1.868 -1.327; Br 1.403 0.582 1.959"}}], "notes_on_the_results": {"doubts": ["The singlet of WClBr2⁺ lies too close to its triplet to be sure of its spin.", "The singlet of WCl2Br⁺ lies too close to its triplet to be sure of its spin."]}, "run_times": ["search over shapes, conformers and spins, with the learned potential OrbMol-v2, 3 runs (4 to 5 atoms): 11 to 16 s each on 4 vCPUs (AMD EPYC).", "ωB97X-D3(BJ) relaxations of a neutral species, with its vibrations, and its single points in four functionals and with spin–orbit coupling, and its ions at that structure, its Hartree–Fock orbitals and its dipole in small fields, in PySCF, 3 runs (4 to 5 atoms): 1,256 to 2,756 s each on 8 vCPUs (AMD EPYC, Intel Xeon).", "CCSD(T) in a quadruple-zeta basis, in PySCF, 18 runs (4 to 5 atoms): 495 to 3,575 s each on 16 vCPUs (AMD EPYC, Intel Xeon).", "search over the ions' shapes, conformers and spins, with the learned potential OrbMol-v2, 3 runs (4 to 5 atoms): 27 to 34 s each on 4 vCPUs (AMD EPYC).", "ωB97X-D3(BJ) relaxations of a cation, with its vibrations, and its single points in four functionals and with spin–orbit coupling, in PySCF, 3 runs (4 to 5 atoms): 842 to 1,336 s each on 8 vCPUs (AMD EPYC).", "ωB97X-D3(BJ) relaxations of an anion, with its vibrations, and its single points in four functionals and with spin–orbit coupling, in PySCF, 3 runs (4 to 5 atoms): 1,208 to 2,759 s each on 8 vCPUs (AMD EPYC, Intel Xeon).", "ωB97X-D3(BJ) relaxations of a neutral species, with its vibrations, and its single points in four functionals and with spin–orbit coupling, and its ions at that structure, its Hartree–Fock orbitals and its dipole in small fields, in PySCF, 2 runs (1 atoms): 18 to 20 s each on 4 vCPUs (AMD EPYC).", "CCSD(T) in a quadruple-zeta basis, in PySCF, 6 runs (1 atoms): 6 to 16 s each on 4 vCPUs (AMD EPYC).", "ωB97X-D3(BJ) relaxations of a cation, with its vibrations, and its single points in four functionals and with spin–orbit coupling, in PySCF, 2 runs (1 atoms): 14 to 17 s each on 4 vCPUs (AMD EPYC).", "ωB97X-D3(BJ) relaxations of an anion, with its vibrations, and its single points in four functionals and with spin–orbit coupling, in PySCF, 2 runs (1 atoms): 13 to 22 s each on 4 vCPUs (AMD EPYC)."]}